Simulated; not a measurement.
{"formula": "Rb2NaGeBr5", "space_group": "Cmc2_1", "property": "relaxed structure and formation energy", "method": {"name": "r²SCAN+rVV10", "program": "dft"}, "notes": ["A learned potential took the relaxation's first steps, and DFT finished it. No distortion of lower symmetry was looked for, except any that an order of spins or orbitals brings, so the crystal may be unstable against one.", "The hull is built from a list of measured and predicted phases of these elements, in the same method. Most of those were relaxed by a learned potential and then loosely by DFT, which in a few left the potential's cell as it was.", "A label such as Rb1 counts that element's sites, in the structure's order.", "The formation energy is relative to bcc Rb, bcc Na, diamond Ge and solid Br₂.", "Our list of phases has no other structure of this formula, so none was compared.", "The gap of a halide in r²SCAN+rVV10 is typically 25 to 35% too narrow, by our tests."], "values": {"formation_energy_eV_per_atom": -1.449, "energy_above_hull_meV_per_atom": 57, "cohesive_energy_eV_per_atom": 3.03, "band_gap_eV": 2.49, "gap_is_direct": false, "least_direct_gap_eV": 2.77, "density_g_per_cm3": 3.72, "volume_Å3_per_atom": 33.02, "magnetic_order": "none", "dimensions_of_bonding": 3, "is_polar": true, "nearest_neighbours_Å": {"Ge–Br": 2.6, "Na–Br": 2.91, "Rb–Br": 3.29}, "neighbours": {"Rb1 and Rb2": "8 Br at 3.29 to 3.92 Å", "Na": "6 Br at 2.91 to 3.24 Å [NaBr₆ octahedron, uneven bonds, angles 76 to 108°]", "Ge": "5 Br (4 at 2.60 to 2.74 and 1 at 3.16 Å)", "Br1": "2 Ge at 2.74 Å, 1 Na at 2.98 Å and 2 Rb at 3.60 and 3.92 Å", "Br2": "2 Na at 2.97 Å (108° apart) and 3 Rb (1 at 3.29 and 2 at 3.40 Å)", "Br3": "1 Ge at 2.64 Å, 2 Na at 3.24 Å and 3 Rb (1 at 3.59 and 2 at 3.68 Å)", "Br4": "1 Na at 2.91 Å, 1 Ge at 3.16 Å and 4 Rb (2 at 3.46 and 2 at 3.48 Å)", "Br5": "1 Ge at 2.60 Å and 4 Rb (2 at 3.46 and 2 at 3.50 Å)"}, "lowest_mixture_of_other_formulas": [{"formula": "Rb3Ge2Br7", "space_group": "P2_1/c", "share_of_atoms": 0.533, "formation_energy_eV_per_atom": -1.329, "structure_is_from": "the Materials Project"}, {"formula": "Rb4GeBr6", "space_group": "R-3c", "share_of_atoms": 0.244, "formation_energy_eV_per_atom": -1.627, "structure_is_by_analogy": true}, {"formula": "NaBr", "space_group": "Fm-3m", "share_of_atoms": 0.222, "formation_energy_eV_per_atom": -1.8, "structure_is_from": "the Materials Project"}], "energy_above_that_mixture_meV_per_atom": 57}, "structure": {"cell": {"a": 4.804, "b": 18.554, "c": 13.336}, "sites": [["Rb", "4a", 0, 0.1113, 0], ["Rb", "4a", 0, 0.1431, 0.3729], ["Na", "4a", 0, 0.215, 0.6569], ["Ge", "4a", 0, 0.4633, 0.2357], ["Br", "4a", 0, 0.055, 0.6396], ["Br", "4a", 0, 0.2877, 0.0261], ["Br", "4a", 0, 0.3305, 0.3074], ["Br", "4a", 0, 0.3705, 0.6845], ["Br", "4a", 0, 0.4898, 0.9196]], "relaxed_in": "r²SCAN+rVV10", "before_relaxation": {"source": "a calculated one from the Alexandria database", "space_group": "Cmc2_1", "cell": {"a": 4.788, "b": 19.064, "c": 14.379}, "sites": [["Rb", "4a", 0, 0.1092, 0], ["Rb", "4a", 0, 0.1466, 0.3599], ["Na", "4a", 0, 0.2144, 0.6377], ["Ge", "4a", 0, 0.4631, 0.227], ["Br", "4a", 0, 0.0543, 0.6298], ["Br", "4a", 0, 0.2848, 0.0113], ["Br", "4a", 0, 0.3328, 0.285], ["Br", "4a", 0, 0.3677, 0.6776], ["Br", "4a", 0, 0.4925, 0.9011]]}}, "notes_on_the_results": {"notes": ["Through its 6 Br, Na shares edges with 2 Na and 2 Ge, and a corner with 1 Ge. Through its 5 Br, Ge shares edges with 2 Na, and corners with 1 Na and 2 Ge (Ge–Br–Ge 122°). That count leaves out Rb.", "No moments survive from a start with parallel spins.", "The band gap is indirect, from the zone-boundary point k = (0.5, 0.5, 0) to a point near k = (0.23, 0, 0). The least direct gap lies at the zone-boundary point k = (0.5, 0.5, 0). Here k is in the reciprocal axes of the conventional cell."], "on_the_method": {"known_error": "On compounds with a large volume per atom in our tests, it missed measured formation enthalpies by 0.06 eV per atom and volumes by 1.7% on average. Its competing phases and elements may have used any of our builds. Put on one zero, their energies agreed within 0.13 meV per atom in nine of ten, but about one magnetic run in fifty ended in another state."}}, "run_times": {"relaxation_and_ground_state": ["The learned potential PET-MAD, first guess at the structure, which DFT may not use (18 atoms): 11 s on 4 vCPUs (AMD EPYC).", "r²SCAN+rVV10 single point (18 atoms, 20 k-points, spin-polarised): 36 s on 4 vCPUs (Intel Xeon).", "r²SCAN+rVV10 single point (18 atoms, 80 k-points): 18 s on 16 vCPUs (Intel Xeon).", "r²SCAN+rVV10 relaxation (18 atoms, 20 k-points, 8 steps): 21 s on 16 vCPUs (Intel Xeon).", "r²SCAN+rVV10 single point with band energies, 3 runs (18 atoms, 20 k-points): from 19 s (bands at 30 k-points) to 25 s (bands at 54 k-points) on 16 vCPUs (Intel Xeon), summing to 64 s.", "Together these used 31 vCPU-minutes."]}}